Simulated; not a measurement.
{"layers_of": "SiF", "formula": "SiF", "series": "Only the coverage changes.", "face": "CoSi(100)", "about": "Part of a network of reactions for the thermal atomic layer deposition of CoSi on itself. The slab was cut from the crystal at rev-vdW-DF2's lattice (a = 4.419 Å), and is 7.5 Å thick, with its lowest 50% of atoms held and Co and Si outermost. In rev-vdW-DF2 it had the lowest surface energy, by only 1 to 3%, of 29 endings of 6 low-index faces that aren't polar, each in its smallest cell, at chemical potentials midway between those of the film's equilibria with its two neighbouring solids. In rev-vdW-DF2's tests of this slab with Cl, CO and an adatom, a finer k-mesh than the energies' moved an energy of adsorption by up to 0.008 eV (0.5%), a wider cell (where the site was the same) by 0.005 eV (0.3%), and more held layers by 0.01 eV (0.7%), where the percentages are of those energies' mean size. The clean slab has no moment in rev-vdW-DF2, but r²SCAN+rVV10 has a magnetic state that is 20 meV an atom lower, which isn't used.", "method": "Plane-wave PAW DFT in our DFT code. rev-vdW-DF2 made the structures and vibrations, from starts that learned potentials proposed, and r²SCAN+rVV10, optB88-vdW and RPBE are single points on those structures. optB88-vdW is close kin to rev-vdW-DF2, so their agreement shows little. RPBE has no dispersion, so it binds large fragments too weakly, to the slab and to each other. A star marks what is adsorbed. Energies are electronic, with no zero-point energy unless they say so. PET-MAD ran with D3 dispersion. The slab is Co48Si48, with its lowest 48 atoms held, in a cell of 1.17 nm² by 25 Å, with a dipole correction. Its k-mesh is 2×2 shifted for structures and 3×3 for energies, which are extrapolated from a Gaussian smearing of 0.2 eV. Each energy had a search for lower electronic states. rev-vdW-DF2's also tested for a magnet, and the other methods have spin only where it found one. Each layer is the lowest that was found with every copy whole and touching the slab, and with no atom of the slab over about 1.8 Å from its site. It has to repeat with the cell, so an order that doesn't fit is missed. Copies may not come within bonding distance, of about 1.25 single bonds, except by metal, Si or B atoms, or as bare P. Nothing here tests a layer against breaking up, or against a compound of the film.", "known_errors": ["Against 9 binding energies of H, O and small molecules on Ru, Rh and Ir, derived from measurements, the mean absolute error was 0.33 eV (29% of the mean size) in rev-vdW-DF2, 0.49 (43%) in r²SCAN+rVV10, 0.33 (29%) in optB88-vdW and 0.29 (25%) in RPBE. In rev-vdW-DF2, all of them were too strong. RPBE's error is mostly that of NH₃ and two alkanes, which it binds too weakly or not at all. In rev-vdW-DF2, 7 differences between them of over 0.2 eV (0.61 on average) were 25% off, and 100% had the right sign. So rev-vdW-DF2 missed our pass mark (0.2 eV and 25%, with differences under 50% off and 85% right in sign). Trends between faces are barely tested. No measured case had a halogen, a precursor or a large ligand, or was on Mo or a compound.", "Against the 7 densest layers seen in vacuum on Ru and Rh, the mean absolute error was 0.10 of a layer (17% of the mean size) in rev-vdW-DF2, 0.14 (23%) in r²SCAN+rVV10, 0.10 (17%) in optB88-vdW and 0.08 (14%) in RPBE. Ours end where one more molecule binds by under 30 kT, partly at assumed temperatures, and Cl's and Br's were 56% and 31% too dense in rev-vdW-DF2, though slow sticking may limit the measured ones. Against 2 measured falls of binding with coverage on Ru, the mean absolute error was 0.18 eV (41% of the mean size) in rev-vdW-DF2, 0.15 (34%) in r²SCAN+rVV10, 0.18 (40%) in optB88-vdW and 0.07 (16%) in RPBE. So rev-vdW-DF2 met our pass mark (20% in the layers, and 0.2 eV and 50% in the falls). No measured case was of a large ligand, or on Mo or a compound.", "For 42 random fragments and faces, a search twice as long from another seed differed by 0.010 eV a copy on average over 216 counts (4% of their mean change with coverage), and 0.24 at worst, where no atom of the slab had moved by over 0.8 Å. Where one had, it was 0.037 eV a copy on average over 69 counts (11% of their mean change with coverage), and 0.23 at worst.", "In 54 random cases with no spin in the narrower cells, VASP's r²SCAN+rVV10 gave the changes in a copy's mean energy with coverage within 0.011 eV of this program's on average (2.4% of their mean size), and 0.05 eV at worst."], "search": "At each count the learned potential PET-MAD began 80 to 96 relaxations, of ordered and random arrangements and of changes to the lowest. Another learned potential also ranked the lowest, with short anneals. DFT relaxed up to 4 of each count, and a lower one may exist.", "reaction": "HF(g) + SiH4(g) → SiF* + 2.5 H2(g)", "how_to_read": "A further copy's energy is the mean for those added since the row before. Structures have z from the clean slab's highest atom. Only the last listed copy vibrates, with everything else still, and it needn't be a typical one.", "clean_face_in_rev-vdW-DF2": {"sides_Å": [[12.5, 0.0], [-3.12, 9.37]], "repeats_of_its_smallest_cell": 6, "work_function_eV": 4.79, "highest_atoms_Å": "Si 7.82 3.70 -2.17; Si 10.94 0.57 -2.17; Si 1.57 3.70 -2.17; Si 4.69 0.57 -2.17; Si 4.69 6.82 -2.17; Si -1.56 6.82 -2.17; Co 5.61 4.66 -2.16; Co 8.74 1.54 -2.16; Co -0.64 4.66 -2.16; Co 2.48 1.54 -2.16; Co 2.48 7.79 -2.16; Co 8.73 7.79 -2.16; Co 4.73 2.49 -0.87; Co 4.74 8.74 -0.87; Co 10.98 2.49 -0.86; Co -1.52 8.74 -0.87; Co 1.61 5.62 -0.87; Co 7.86 5.61 -0.87; Si 6.86 1.55 -0.64; Si 6.86 7.79 -0.64; Si 0.61 1.55 -0.64; Si 0.61 7.80 -0.64; Si 3.73 4.67 -0.64; Si 9.98 4.67 -0.64; Si 6.35 4.07 0.00; Si 9.47 0.95 0.00; Si 0.10 4.08 0.00; Si 3.22 0.95 0.00; Si 3.22 7.20 0.00; Si 9.47 7.20 0.00; Co 8.46 3.07 -0.07; Co 8.46 9.32 -0.07; Co 2.21 3.08 -0.07; Co 2.21 9.33 -0.07; Co 5.34 6.20 -0.07; Co -0.91 6.20 -0.07"}, "layers": [{"copies": 1, "per_nm²": 0.9, "each_further_copy_eV": {"rev-vdW-DF2": -1.49, "r²SCAN+rVV10": -1.57, "optB88-vdW": -1.39, "RPBE": -1.03, "range": "0.54 eV, 39% of their mean size (0.18 eV without RPBE)", "signs": "agree"}, "in_rev-vdW-DF2": {"copies_by_their_bonds": {"Si to 2 Co and 3 Si": 1}, "bonds_to_the_slab_Å": {"Si–Co": "2.24 to 2.30", "Si–Si": "2.55 to 2.74"}, "mean_bader_charge_e": 0.16, "work_function_eV": 5.08, "largest_move_of_a_slab_atom_Å": 0.17, "the_last_copy's_wavenumbers_cm-1": "68 117 130 221 234 822", "structure_Å": "F 1.50 5.73 2.67; Si 1.09 6.28 1.21"}}, {"copies": 4, "per_nm²": 3.4, "each_further_copy_eV": {"rev-vdW-DF2": -1.95, "r²SCAN+rVV10": -2.03, "optB88-vdW": -1.9, "RPBE": -1.49, "range": "0.54 eV, 29% of their mean size (0.13 eV without RPBE)", "signs": "agree"}, "mean_of_all_copies_eV": {"rev-vdW-DF2": -1.83, "r²SCAN+rVV10": -1.92, "optB88-vdW": -1.77, "RPBE": -1.37}, "in_rev-vdW-DF2": {"copies_by_their_bonds": {"Si to 2 Co and 3 Si": 2, "Si to 1 Co and 1 Si": 1, "Si to 1 Co and 2 Si": 1}, "bonds_to_the_slab_Å": {"Si–Co": "2.15 to 2.40", "Si–Si": "2.52 to 2.91"}, "to_the_nearest_other_copy_Å": "2.36", "contacts_of_bonding_length_between_copies": {"Si–Si": 2}, "mean_bader_charge_e": 0.17, "work_function_eV": 5.62, "largest_move_of_a_slab_atom_Å": 0.21, "the_last_copy_is_bonded": "Si to 1 Co and 2 Si", "the_last_copy's_wavenumbers_cm-1": "55 126 197 234 352 844", "structure_Å": "F 4.29 8.40 2.69; Si 5.29 8.11 1.44; F 7.80 9.42 3.35; Si 7.48 8.92 1.85; F 4.19 2.12 2.64; Si 5.23 1.85 1.42; F 7.77 3.14 3.34; Si 7.38 2.73 1.83"}}, {"copies": 6, "per_nm²": 5.1, "each_further_copy_eV": {"rev-vdW-DF2": -1.77, "r²SCAN+rVV10": -1.94, "optB88-vdW": -1.61, "RPBE": -1.3, "range": "0.64 eV, 39% of their mean size (0.33 eV without RPBE)", "signs": "agree"}, "mean_of_all_copies_eV": {"rev-vdW-DF2": -1.81, "r²SCAN+rVV10": -1.92, "optB88-vdW": -1.72, "RPBE": -1.35}, "in_rev-vdW-DF2": {"copies_by_their_bonds": {"Si to 2 Co and 3 Si": 4, "Si to 1 Co and 3 Si": 2}, "bonds_to_the_slab_Å": {"Si–Co": "2.19 to 2.37", "Si–Si": "2.71 to 2.92"}, "to_the_nearest_other_copy_Å": "2.39 to 2.49", "contacts_of_bonding_length_between_copies": {"Si–Si": 6}, "mean_bader_charge_e": 0.17, "work_function_eV": 5.92, "largest_move_of_a_slab_atom_Å": 0.25, "the_last_copy_is_bonded": "Si to 1 Co and 3 Si", "the_last_copy's_wavenumbers_cm-1": "99 134 207 236 317 852", "structure_Å": "F -1.88 8.19 2.75; Si -0.94 8.11 1.43; F 1.72 9.09 3.32; Si 1.37 8.59 1.83; F 1.26 5.23 2.72; Si 1.02 6.16 1.41; F 4.38 8.19 2.75; Si 5.31 8.11 1.43; F 7.51 5.24 2.72; Si 7.27 6.16 1.41; F 7.98 9.09 3.32; Si 7.62 8.59 1.83"}}, {"copies": 8, "per_nm²": 6.8, "each_further_copy_eV": {"rev-vdW-DF2": -1.88, "r²SCAN+rVV10": -2.0, "optB88-vdW": -1.81, "RPBE": -1.32, "range": "0.68 eV, 39% of their mean size (0.19 eV without RPBE)", "signs": "agree"}, "mean_of_all_copies_eV": {"rev-vdW-DF2": -1.83, "r²SCAN+rVV10": -1.94, "optB88-vdW": -1.74, "RPBE": -1.34}, "in_rev-vdW-DF2": {"copies_by_their_bonds": {"Si to 2 Co and 3 Si": 5, "Si to 1 Co and 2 Si": 2, "Si to 1 Co and 1 Si": 1}, "bonds_to_the_slab_Å": {"Si–Co": "2.14 to 2.40", "Si–Si": "2.66 to 2.93"}, "to_the_nearest_other_copy_Å": "2.35 to 2.46", "contacts_of_bonding_length_between_copies": {"Si–Si": 7}, "mean_bader_charge_e": 0.18, "work_function_eV": 6.04, "largest_move_of_a_slab_atom_Å": 0.26, "the_last_copy_is_bonded": "Si to 1 Co and 2 Si", "the_last_copy's_wavenumbers_cm-1": "76 126 193 229 362 863", "structure_Å": "F -1.92 8.22 2.74; Si -0.95 8.14 1.45; F 1.77 8.72 3.46; Si 1.39 8.37 1.93; F 1.27 5.08 2.68; Si 1.00 6.05 1.41; F 4.42 8.30 2.73; Si 5.33 8.17 1.40; F 7.42 5.34 2.76; Si 7.25 6.24 1.42; F 7.96 9.15 3.32; Si 7.67 8.64 1.83; F 4.24 2.14 2.65; Si 5.30 1.87 1.45; F 8.01 2.56 3.39; Si 7.51 2.55 1.87"}}, {"copies": 10, "per_nm²": 8.5, "each_further_copy_eV": {"rev-vdW-DF2": -1.66, "r²SCAN+rVV10": -1.64, "optB88-vdW": -1.69, "RPBE": -1.07, "range": "0.62 eV, 41% of their mean size (0.05 eV without RPBE)", "signs": "agree"}, "mean_of_all_copies_eV": {"rev-vdW-DF2": -1.79, "r²SCAN+rVV10": -1.88, "optB88-vdW": -1.73, "RPBE": -1.29}, "in_rev-vdW-DF2": {"copies_by_their_bonds": {"Si to 2 Co and 3 Si": 4, "Si to 1 Co and 2 Si": 2, "Si to 1 Co and 1 Si": 2, "Si to 1 Co": 2}, "bonds_to_the_slab_Å": {"Si–Co": "2.19 to 2.46", "Si–Si": "2.44 to 2.91"}, "to_the_nearest_other_copy_Å": "2.32 to 2.41", "contacts_of_bonding_length_between_copies": {"Si–Si": 8}, "mean_bader_charge_e": 0.17, "work_function_eV": 6.25, "largest_move_of_a_slab_atom_Å": 0.21, "the_last_copy_is_bonded": "Si to 1 Co and 1 Si", "the_last_copy's_wavenumbers_cm-1": "67 147 163 224 378 858", "structure_Å": "F 8.76 8.36 3.31; Si 8.10 7.99 1.89; F 7.86 2.24 3.46; Si 7.41 2.49 1.94; F 9.59 4.97 2.55; Si 8.32 4.91 1.54; F -0.51 6.20 3.44; Si 0.15 6.28 1.97; F 3.34 4.97 2.55; Si 2.07 4.91 1.54; F 4.25 1.98 2.71; Si 5.24 1.82 1.44; F 5.74 6.20 3.44; Si 6.40 6.28 1.97; F 2.51 8.36 3.31; Si 1.85 7.99 1.89; F 10.50 1.98 2.71; Si 11.49 1.82 1.44; F 1.61 2.24 3.46; Si 1.16 2.49 1.94"}}, {"copies": 12, "per_nm²": 10.2, "each_further_copy_eV": {"rev-vdW-DF2": -1.61, "r²SCAN+rVV10": -1.8, "optB88-vdW": -1.46, "RPBE": -0.91, "range": "0.89 eV, 62% of their mean size (0.34 eV without RPBE)", "signs": "agree"}, "mean_of_all_copies_eV": {"rev-vdW-DF2": -1.76, "r²SCAN+rVV10": -1.87, "optB88-vdW": -1.69, "RPBE": -1.23}, "in_rev-vdW-DF2": {"copies_by_their_bonds": {"Si to 2 Co and 3 Si": 6, "Si to 1 Co and 1 Si": 4, "Si to 1 Co and 2 Si": 1, "Si to 1 Co": 1}, "bonds_to_the_slab_Å": {"Si–Co": "2.20 to 2.54", "Si–Si": "2.56 to 2.89"}, "to_the_nearest_other_copy_Å": "2.31 to 2.40", "contacts_of_bonding_length_between_copies": {"Si–Si": 11}, "mean_bader_charge_e": 0.17, "work_function_eV": 6.35, "largest_move_of_a_slab_atom_Å": 0.31, "the_last_copy_is_bonded": "Si to 1 Co", "the_last_copy's_wavenumbers_cm-1": "111 148 198 227 331 839", "structure_Å": "F 9.00 2.74 3.51; Si 9.63 2.92 2.03; F 4.27 8.32 2.70; Si 5.29 8.11 1.46; F 6.47 1.89 2.54; Si 5.22 1.75 1.53; F 4.87 5.52 3.39; Si 4.72 4.95 1.90; F -1.94 8.36 2.71; Si -0.93 8.27 1.46; F 1.37 5.23 2.66; Si 1.14 6.19 1.38; F 0.26 1.95 2.52; Si -0.95 1.75 1.47; F 1.72 8.76 3.51; Si 1.38 8.51 1.96; F 7.90 8.61 3.47; Si 7.42 8.83 1.95; F 2.68 2.83 3.45; Si 3.29 3.03 1.97; F 7.41 5.33 2.69; Si 8.36 5.15 1.38; F -1.47 5.67 3.52; Si -1.84 5.24 2.02"}}, {"copies": 14, "per_nm²": 11.9, "each_further_copy_eV": {"rev-vdW-DF2": -0.67, "r²SCAN+rVV10": -0.66, "optB88-vdW": -0.74, "RPBE": 0.08, "range": "0.82 eV, 153% of their mean size (0.08 eV without RPBE)", "signs": "differ, but only by RPBE's"}, "mean_of_all_copies_eV": {"rev-vdW-DF2": -1.61, "r²SCAN+rVV10": -1.7, "optB88-vdW": -1.55, "RPBE": -1.04}, "in_rev-vdW-DF2": {"copies_by_their_bonds": {"Si to 1 Co and 1 Si": 5, "Si to 2 Co and 3 Si": 4, "Si to 1 Co": 3, "Si to 2 Co and 2 Si": 1, "no bond to the slab": 1}, "bonds_to_the_slab_Å": {"Si–Co": "2.21 to 2.61", "Si–Si": "2.47 to 2.93"}, "to_the_nearest_other_copy_Å": "1.99 to 2.41", "contacts_of_bonding_length_between_copies": {"Si–Si": 16, "F–Si": 1}, "mean_bader_charge_e": 0.15, "work_function_eV": 6.66, "largest_move_of_a_slab_atom_Å": 0.55, "the_last_copy_is_bonded": "Si to 1 Co and 1 Si", "the_last_copy's_wavenumbers_cm-1": "117 164 192 238 376 858", "structure_Å": "F 8.09 6.83 2.61; Si 7.36 5.86 1.48; F 6.99 1.45 2.50; Si 7.03 0.19 1.46; F -1.08 4.87 3.66; Si -0.91 4.77 2.06; F 5.43 4.97 3.56; Si 4.54 5.22 2.22; F 4.27 2.02 2.64; Si 4.11 3.05 1.41; F 8.24 9.12 3.61; Si 7.60 9.17 2.14; F 5.26 7.63 3.69; Si 5.48 8.04 2.13; F -1.03 7.38 3.62; Si -0.74 7.64 2.05; F 1.84 9.03 3.51; Si 1.58 8.29 2.09; F 1.73 3.29 3.50; Si 1.49 4.01 2.06; F 0.93 1.18 2.55; Si 1.03 0.04 1.40; F 2.17 6.14 4.35; Si 2.38 6.11 2.75; F 10.40 1.71 2.55; Si 10.30 2.98 1.35; F 8.12 3.39 3.59; Si 7.89 3.73 2.05"}}, {"copies": 15, "per_nm²": 12.8, "each_further_copy_eV": {"rev-vdW-DF2": -0.08, "r²SCAN+rVV10": -0.06, "optB88-vdW": -0.08, "RPBE": 0.68, "range": "0.76 eV, 338% of their mean size (0.02 eV without RPBE)", "signs": "differ, but only by RPBE's"}, "mean_of_all_copies_eV": {"rev-vdW-DF2": -1.51, "r²SCAN+rVV10": -1.59, "optB88-vdW": -1.45, "RPBE": -0.92}, "in_rev-vdW-DF2": {"copies_by_their_bonds": {"Si to 2 Co and 3 Si": 4, "Si to 1 Co": 4, "Si to 1 Co and 1 Si": 4, "no bond to the slab": 2, "Si to 2 Co and 2 Si": 1}, "bonds_to_the_slab_Å": {"Si–Co": "2.24 to 2.67", "Si–Si": "2.52 to 2.92"}, "to_the_nearest_other_copy_Å": "1.82 to 2.37", "contacts_of_bonding_length_between_copies": {"Si–Si": 19, "F–Si": 1}, "mean_bader_charge_e": 0.14, "work_function_eV": 6.7, "largest_move_of_a_slab_atom_Å": 0.48, "the_last_copy_is_bonded": "Si to 1 Co and 1 Si", "the_last_copy's_wavenumbers_cm-1": "138 176 212 257 389 842", "structure_Å": "F 7.50 6.77 2.79; Si 7.23 5.87 1.44; F 9.84 6.54 3.45; Si 10.35 5.54 2.28; F 7.04 1.55 2.49; Si 7.08 0.36 1.41; F -0.77 3.11 4.31; Si -0.64 3.92 2.93; F 5.52 4.97 3.53; Si 4.63 5.17 2.19; F 4.39 1.94 2.57; Si 4.18 3.01 1.38; F 8.27 9.00 3.61; Si 7.54 9.14 2.20; F 5.02 7.65 3.59; Si 5.41 8.06 2.06; F -0.34 7.30 3.68; Si -0.48 7.68 2.10; F 2.10 9.01 3.48; Si 1.80 8.32 2.04; F 2.25 3.24 3.54; Si 1.63 3.94 2.20; F 0.98 1.17 2.59; Si 1.06 -0.03 1.49; F 2.33 6.20 4.34; Si 2.48 6.08 2.74; F 10.18 1.46 2.60; Si 10.48 2.77 1.30; F 8.31 3.49 3.58; Si 8.41 4.03 2.06"}}, {"copies": 16, "per_nm²": 13.7, "each_further_copy_eV": {"rev-vdW-DF2": 0.47, "r²SCAN+rVV10": 0.63, "optB88-vdW": 0.6, "RPBE": 1.25, "range": "0.78 eV, 106% of their mean size (0.16 eV without RPBE)", "signs": "agree"}, "mean_of_all_copies_eV": {"rev-vdW-DF2": -1.38, "r²SCAN+rVV10": -1.45, "optB88-vdW": -1.32, "RPBE": -0.79}, "in_rev-vdW-DF2": {"copies_by_their_bonds": {"Si to 1 Co": 6, "Si to 1 Co and 1 Si": 3, "Si to 2 Co and 3 Si": 3, "no bond to the slab": 2, "Si to 1 Co and 2 Si": 1, "Si to 2 Co and 2 Si": 1}, "bonds_to_the_slab_Å": {"Si–Co": "2.20 to 2.47", "Si–Si": "2.47 to 2.92"}, "to_the_nearest_other_copy_Å": "1.92 to 2.45", "contacts_of_bonding_length_between_copies": {"Si–Si": 23, "F–Si": 1}, "mean_bader_charge_e": 0.14, "work_function_eV": 6.73, "largest_move_of_a_slab_atom_Å": 0.49, "the_last_copy_is_bonded": "Si to 2 Co and 2 Si", "the_last_copy's_wavenumbers_cm-1": "210 245 268 305 368 555", "structure_Å": "F -1.87 6.63 3.51; Si -1.68 5.69 2.21; F 8.26 7.90 3.40; Si 7.40 8.42 2.13; F 9.87 3.54 3.67; Si 9.88 2.73 2.23; F -1.92 8.95 2.54; Si -0.99 8.38 1.34; F 4.57 3.99 2.68; Si 4.06 3.07 1.45; F 0.46 4.68 4.58; Si 0.17 4.55 3.01; F 3.96 8.06 2.59; Si 4.22 9.17 1.38; F 5.19 1.01 3.71; Si 5.29 1.29 2.12; F 8.54 0.26 4.55; Si 8.95 0.62 3.04; F 11.87 1.07 3.68; Si 11.84 1.41 2.07; F 2.91 5.59 2.48; Si 1.57 5.81 1.56; F 2.21 2.18 3.35; Si 1.32 2.68 2.07; F 1.36 8.07 3.57; Si 1.21 8.07 1.97; F 5.42 6.29 3.58; Si 5.90 6.49 2.07; F 7.19 3.20 3.66; Si 7.37 2.39 2.28; F 7.44 5.45 2.55; Si 8.69 5.22 1.36"}}, {"copies": 18, "per_nm²": 15.4, "each_further_copy_eV": {"rev-vdW-DF2": -0.05, "r²SCAN+rVV10": -0.34, "optB88-vdW": 0.13, "RPBE": 0.65, "range": "0.99 eV, 338% of their mean size (0.47 eV without RPBE)", "signs": "differ"}, "mean_of_all_copies_eV": {"rev-vdW-DF2": -1.23, "r²SCAN+rVV10": -1.33, "optB88-vdW": -1.16, "RPBE": -0.63}, "in_rev-vdW-DF2": {"copies_by_their_bonds": {"Si to 1 Co and 1 Si": 6, "Si to 1 Co": 5, "Si to 2 Co and 3 Si": 3, "no bond to the slab": 2, "Si to 1 Si": 1, "Si to 1 Co and 2 Si": 1}, "bonds_to_the_slab_Å": {"Si–Co": "2.20 to 2.38", "Si–Si": "2.44 to 2.88"}, "to_the_nearest_other_copy_Å": "2.26 to 2.40", "contacts_of_bonding_length_between_copies": {"Si–Si": 35, "F–Si": 1}, "mean_bader_charge_e": 0.12, "work_function_eV": 6.84, "largest_move_of_a_slab_atom_Å": 0.4, "the_last_copy_is_bonded": "Si to 1 Co and 1 Si", "the_last_copy's_wavenumbers_cm-1": "192 208 242 246 394 883", "structure_Å": "F 11.74 1.22 3.68; Si 11.49 1.41 2.03; F 6.91 2.79 3.22; Si 7.63 2.10 1.95; F 6.36 -0.02 3.50; Si 6.72 -0.05 1.89; F 7.72 5.16 2.56; Si 7.49 6.12 1.29; F 5.41 7.28 3.48; Si 5.33 7.74 1.90; F 0.15 4.01 4.78; Si 0.19 4.19 3.20; F -2.13 8.58 2.61; Si -1.18 8.44 1.32; F 3.91 -0.07 3.64; Si 4.05 -0.23 2.06; F 9.55 3.25 3.65; Si 9.88 3.10 2.02; F 4.56 1.93 2.54; Si 4.39 2.89 1.22; F 10.00 6.01 3.19; Si 10.86 5.19 2.10; F 9.04 0.42 4.51; Si 9.21 0.59 2.95; F 2.98 3.78 3.79; Si 2.55 4.28 2.29; F -0.15 6.92 3.82; Si 0.33 6.71 2.27; F 2.84 6.76 3.99; Si 2.64 6.61 2.40; F 8.17 7.99 3.60; Si 7.79 8.33 2.07; F 1.90 1.52 3.12; Si 1.11 2.33 1.96; F 5.40 4.84 3.54; Si 4.91 4.99 2.04"}}], "denser_layers": "With 19 copies PET-MAD's relaxations left no such layer: a copy broke up (32 starts). DFT didn't try that count. So the last row is where the search ended, and a real layer may saturate before or after it.", "unevenness": "In rev-vdW-DF2 these counts lie above patches of a thinner and a denser layer: 16 (0.34 eV a cell). Either the copies gather into islands, or the cell or the search missed a lower arrangement.", "whether_the_methods_agree_on_further_copies": {"margin_eV": 0.05, "on_each_member's_sign": {"agree": 7, "disagree": 3}, "on_each_pair's_order": {"agree": 38, "disagree": 4, "too_close_to_tell": 3}}, "run_times": ["a search for a fragment's layers with the learned potential PET-MAD (144 atoms): 7,720 s on 16 vCPUs (AMD EPYC).", "anneals by molecular dynamics, and relaxations with a learned potential, and not DFT, 10 runs (98 to 132 atoms): 91 to 126 s each on one shared H100.", "relaxations with a learned potential, and not DFT, 10 runs (98 to 132 atoms): 1 to 2 s each on one shared H100.", "rev-vdW-DF2 relaxation of a slab in our DFT code, 40 runs (96 to 132 atoms): 26 to 385 s each on 16 vCPUs (AMD EPYC, Intel Xeon).", "rev-vdW-DF2 single point on a slab in our DFT code, with a search for lower electronic states, 12 runs (96 to 132 atoms): 18 to 798 s each on 16 vCPUs (AMD EPYC).", "r²SCAN+rVV10 single point on a slab in our DFT code, with a search for lower electronic states, 11 runs (96 to 132 atoms): 147 to 374 s each on 16 vCPUs (AMD EPYC).", "optB88-vdW single point on a slab in our DFT code, with a search for lower electronic states, 11 runs (96 to 132 atoms): 41 to 112 s each on 16 vCPUs (AMD EPYC).", "RPBE single point on a slab in our DFT code, with a search for lower electronic states, 11 runs (96 to 132 atoms): 36 to 81 s each on 16 vCPUs (AMD EPYC).", "rev-vdW-DF2 force constants of an adsorbate by finite differences in our DFT code, 10 runs (98 to 132 atoms): 159 to 324 s each on 16 vCPUs (AMD EPYC)."]}